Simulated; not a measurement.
{"formula": "Ba2Ti4O9F2", "space_group": "C2/m", "property": "point defect", "of": {"defect": "F on O's site", "site": ["O", "4i", 0.1194, 0, 0.35]}, "method": {"name": "DD-RSH-CAM supercell at one k-point, with the atoms held where r²SCAN left them after a search in PBEsol, and corrected for its size", "program": "Our DFT code for the hybrid's energies, with VASP 6.6.1 for the search and the defect's orbitals, our DFT code for the band gap and the permittivities, and pydefect 0.10.1 for the correction", "known_error": "This sort of defect wasn't checked systematically, but donors' levels deeper than 0.1 eV were 0.4 eV from measured ones on average, and anion vacancies' 0.2 eV. Those checks against measurement, and any on this hybrid's levels in the notes, took its energies from VASP, and weren't repeated with our DFT code's, which are used here."}, "notes": ["Only the nearest neighbours are listed, so longer bonds may be left out.", "The remaining notes are on the crystal's structure and ground state.", "The gap in r²SCAN is typically 20 to 30% too narrow, by our tests."], "caution": "Some of these results are doubtful; see the notes after them.", "structure": {"cell": {"a": 14.779, "b": 3.906, "c": 10.372, "beta": 133.64}, "sites": [["Ba", "4i", 0.4267, 0, 0.1461], ["Ti", "4i", 0.1182, 0, 0.5467], ["Ti", "4i", 0.1665, 0, 0.2333], ["O", "2a", 0, 0, 0], ["O", "4i", 0.0618, 0, 0.6602], ["O", "4i", 0.1194, 0, 0.35], ["O", "4i", 0.3045, 0, 0.7565], ["O", "4i", 0.3536, 0, 0.4359], ["F", "4i", 0.2154, 0, 0.0759]], "relaxed_in": "r²SCAN", "starting_structure": "a guess, made by putting other elements into another crystal's structure, and relaxing or resizing it with learned potentials"}, "values": {"host_band_gap_eV": 5.42, "stable_charges": [1, 0], "further_charges_may_be_stable": true, "transition_levels": [{"charges": "+1/0", "above_valence_band_eV": 4.07, "below_conduction_band_eV": 1.35}]}, "ground_state": {"method": "r²SCAN", "program": "our DFT code", "energy_above_hull_meV_per_atom": 2, "magnetic_order": "none"}, "notes_on_the_results": {"notes": ["Charges from +1 to −1 were calculated, in a supercell of 85 atoms whose images lie 10.4 Å apart. There, at one mean-value k-point, away from Γ, VASP relaxed twelve defect structures with PBEsol, and then, with r²SCAN, the best at each charge that the defect held. A relaxation stops, often at its first step in the second functional, once it is predicted to gain under 4 meV more in the first or 8 meV in the second, and that gain is counted. One that runs out of steps may have up to 50 meV left. The size correction (after Kumagai and Oba) uses a static permittivity of 23 to 61 by axis. Of three sites it is on the one that is lowest at a charge of +1, by 0.05 and 0.17 eV in PBEsol. Its other charges were started only there, and on another site its levels may differ. Of the five sites that O has, only three were calculated.", "VASP then ran DD-RSH-CAM on two of the defect's structures and on the perfect cell, with the atoms held. Those are the states that were stable in r²SCAN or might become so, and the hybrid hasn't tested any other charge. The valence-band top is the perfect cell's highest level, moved by r²SCAN's step from its k-point to the true top, and the gap of 5.4 eV is DD-RSH-CAM's by our DFT code. DD-RSH-CAM's share of exact exchange falls from 100% at short range to 21% at long range, which is the inverse of the crystal's electronic permittivity, and is half way between at 0.3 Å. Where a band edge is made of d levels whose shell isn't full, DD-RSH-CAM's gap can be far too wide: by 1 to 3 eV in the monoxides from MnO to NiO (Liu et al., 2020, J. Phys.: Condens. Matter 32, 015502). In our tests it is 0.7 eV too wide in TiO₂, whose shell is empty, and in LiCoO₂, whose cobalt has no moment, it is 6.5 eV where HSE06 gives 4.2. Our DFT code then ran each of VASP's DD-RSH-CAM supercells again, with its own PAW files, starting from VASP's spins, and sought no other spin. The hybrid's energies and forces, the potentials for its size corrections and the perfect cell's levels are all our DFT code's. VASP's runs give only the shapes and heights of the defect's orbitals, which decide whether a state counts, and the atoms' shares of the spin.", "As the Fermi level rises through the gap, the defect's charge goes from +1 to 0. (+1/0) lies 4.07 eV above the valence-band top and 1.35 eV below the conduction-band bottom. No negative state was found to be stable in the gap (but no starting structure put a second electron into the first one's distortion).", "Counting from the valence-band top, the study from r²SCAN's energies, in HSE06's gap of 4.1 eV, has (+1/0) at 3.54 eV. That puts (+1/0) 0.58 eV below HSE06's conduction-band bottom. That study's energy at a charge of 0 isn't plain r²SCAN's, whose self-interaction tends to spread a carrier. The trapped electron's energy is taken from its orbital, as calculated in the same structure without that carrier. That study's figures are by VASP.", "At a charge of +1, it has 2 Ti at 1.96 to 2.21 Å and 2 Ba at 2.86 Å, where O had 2 Ti at 1.76 to 2.05 Å and 2 Ba at 2.84 Å. At a charge of 0, with one unpaired electron and 94% of the atoms' spin on one Ti, it has 2 Ti at 2.02 to 2.14 Å and 2 Ba at 2.82 Å, where O had 2 Ti at 1.76 to 2.05 Å and 2 Ba at 2.84 Å.", "At a charge of 0, DD-RSH-CAM leaves a force of 0.8 eV/Å, net of any in the perfect cell, on an atom, so that state might gain up to some tenths of an eV by relaxing. With self-interaction taken out, the study in r²SCAN traps an electron 0.58 eV from the conduction-band bottom, at a charge of 0. Methods can differ by half an eV or more on such a carrier, even on one structure.", "At a charge of −1 the extra electrons spread widely from each of the search's usual starting structures that settled in PBEsol, whose conduction band lies too low. A DX centre isn't ruled out."]}, "run_times": {"this_property": ["Our DFT code, r²SCAN DFPT permittivity and Born charges with their ground state (17 atoms, 48 k-points, further k-points of its own for the field's response): 14 s on 16 vCPUs (AMD EPYC).", "Our DFT code, RPA@r²SCAN dielectric matrix at one q-point with its ground state (17 atoms, 3 k-points, 904 empty bands, 150 eV screening cutoff): 23 s on 16 vCPUs (Intel Xeon).", "Our DFT code, DD-RSH-CAM single point (17 atoms, 60 k-points): 96 s on 16 vCPUs (Intel Xeon).", "Our DFT code, DD-RSH-CAM's screened stand-in single point with band energies (17 atoms, 60 k-points, bands at 6 k-points): 2.2 min on 16 vCPUs (AMD EPYC).", "Our DFT code, r²SCAN single point (17 atoms, 48 k-points): 12 s on 4 vCPUs (Intel Xeon).", "Our DFT code, HSE06 single point with band energies (17 atoms, 60 k-points, bands at 6 k-points): 3.1 min on 16 vCPUs (Intel Xeon).", "Our DFT code, r²SCAN single point with band energies (17 atoms, 81 k-points, bands at 4 k-points): 19 s on 4 vCPUs (AMD EPYC).", "Our DFT code, r²SCAN DFPT Γ-point phonons, permittivity and Born charges with their ground state (17 atoms, 48 k-points, further k-points of its own for the field's response): 38 s on 16 vCPUs (Intel Xeon).", "pydefect, finite-size charge corrections, 19 runs: 2 to 4 s each on 4 vCPUs, summing to 56 s.", "Our DFT code, DD-RSH-CAM single point of a supercell, 3 runs (85 atoms, 1 k-point): from 10 min to 52 min (spin-polarised) on 4 vCPUs (Intel Xeon), summing to 74 min.", "Its runs, timed or not, include those on the perfect crystal, and the semilocal search for the defect's structures."]}}